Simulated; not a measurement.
{"material": "amorphous SiO₂/largely crystalline HfO₂ with an oxide layer of 50% P and 50% Yb, at 3.6×10¹⁴ cations/cm²", "family": "thinner and thicker dipole layers between amorphous silica and largely crystalline hafnia", "design": {"dopant": "P", "codopant": "Yb", "share": 50, "cations": 4}, "added_cations_1e14_per_cm2": {"P": 1.81, "Yb": 1.81}, "method": "Learned potentials made this structure. NEP89 quenched the two films, and PET-MAD relaxed them, and then, with every mass set to 25 u, melted the middle of the stack at 5000 K, held it at 3200 K for 4.5 ps, cooled it to 1400 K in 9 ps and then to 100 K, and relaxed it. r²SCAN in VASP at 420 eV (PAW, Γ point, dipole correction) then relaxed it for up to 12 steps, towards 0.12 eV/Å. Atoms tagged 0 stayed where the potentials put them, and those tagged 2 moved as one body. A threshold shift is the vacuum step of a blank, which is the same stack with a layer of HfO₂, less this stack's. The learned potential is poor for open 4f shells, so it melted Lu in place of Yb, and only the DFT relaxation tells the two apart. There Yb is trivalent, with its 4f electrons held in the core, so their levels are left out of the gap. In trials with P alone, at eight cations a cell, no chain of bonds joined the silica to the hafnia in 3 of 16 cells. The shift of such a cell is that of two separate faces with the oxide between them, and not of a bonded gate stack. Our DFT code has no PAW file of Eu, Gd or Yb with 4f in the core, so VASP calculated these cells. The undoped ones are our DFT code's. The blank's layer has as many cations as this one. What HSE06 adds to the blank is taken from a blank with eight. No cell was tested for whether bonds still join the silica to the hafnia.", "check_against_measurements": "At this dose the method failed its check. With La, Al and Y, mean shifts from the blank were 0.165 V off, where predicting no shift gives 0.166, though the three came out in the measured order. From the stack with no layer, which wasn't the check's zero, they were 0.05 V off. The measured values were interpolated or scaled from other doses, and the other elements and quantities are unchecked at this one. No measured shift was compared for P. No measured shift was compared for Yb.", "limits": "There is no silicon channel, gate metal or fixed charge, and the layer was put at the interface by hand. The potentials have no explicit long-range electrostatics. PET-MAD's energies favour large dipoles more than r²SCAN's do, so it probably exaggerates differences between layers. The slab's free faces can set its gap. The melt's height is fixed by an assumed volume for each oxide, which the added thickness mostly repeats.", "note": "This is one small glass. Its step scatters from glass to glass by 0.6 to 1.2 V, depending on the layer, so only the mean of many is a prediction. A state's shares are of its weight inside VASP's PAW spheres, and another division would give other shares.", "zero_of_the_shifts": "The blank only adds HfO₂ to HfO₂, which should shift nothing, yet its vacuum step lies 0.21 ± 0.05 V from that of the stack with no layer, for an unknown cause. So the zero of these shifts is unsure by about that much, and those from the blank were mostly more negative than the measured ones. This layer's mean shift is negative from the blank and positive from the stack with no layer, so the calculation doesn't show which way it moves a threshold.", "threshold_shift_of_all_cells_V": {"mean": -0.205, "standard_error": 0.078, "cells": 126, "mean_from_the_stack_with_no_layer": 0.014}, "r2SCAN": {"vacuum_step_hafnia_less_silica_eV": -1.114, "slab_gap_eV": 4.231, "highest_filled_state_shares": {"Si": 0.0, "O": 0.93, "Hf": 0.07, "Yb": 0.0, "P": 0.0}, "lowest_empty_state_shares": {"Si": 0.0, "O": 0.14, "Hf": 0.86, "Yb": 0.0, "P": 0.0}, "threshold_shift_V": -0.488, "largest_force_left_eV_per_angstrom": 0.096, "dopants": {"P": {"effective_coordination_number": 3.98, "oxygen_bond_angstrom": 1.534, "share_of_its_oxygens_on_Si": 0.0, "share_of_its_oxygens_on_Hf": 0.75}, "Yb": {"effective_coordination_number": 4.63, "oxygen_bond_angstrom": 2.175, "share_of_its_oxygens_on_Si": 0.55, "share_of_its_oxygens_on_Hf": 0.45}}, "Si_O_Si_bridges": 45, "oxygens_on_one_Si": 7, "O_O_bonds": 0}, "structure_from_the_learned_potentials": {"cell_angstrom": [10.5, 10.5, 28.0], "elements": "Si Si O O Si O O Si O Si Si Si O O O O Si Si O O O O Si O O O O O Si O Si O O O O O Si O Si O Si O O O O O O O O O Si O Si Si Si Si O Si O O O O O Si Si O O O O O O Si O O O O O O Hf O O O O O Hf O O Hf O Hf O O Hf O O O Hf Hf O Hf Hf O O Hf O O O O Hf Hf O Hf Hf Hf O O O O Hf O O O O O O O Hf O Hf Hf O O Hf O O O O Hf Hf Hf O Hf O O O Yb P O O O O O P O O Yb", "tags": "100111101110010111010010101001011010100111000111111010001110000100111010112212212112222221111121121222211212222121211112221111112122212121211122111111111111", "positions_angstrom": [[4.772, 2.466, 12.894], [10.06, 7.42, 6.251], [2.42, 7.739, 7.39], [3.788, 7.996, 9.633], [10.483, 8.525, 14.194], [0.631, 3.578, 9.304], [6.398, 4.772, 10.339], [6.4, 3.985, 6.798], [5.29, 10.282, 10.353], [1.908, 1.946, 11.929], [7.357, 0.809, 12.325], [7.18, 6.887, 5.945], [9.618, 8.591, 7.303], [4.237, 0.719, 12.769], [2.889, 2.609, 8.314], [0.876, 9.43, 10.012], [10.296, 3.733, 10.668], [7.771, 4.607, 9.533], [6.654, 5.325, 5.855], [10.356, 5.186, 11.375], [2.307, 5.9, 5.594], [6.117, 7.909, 5.214], [4.994, 4.864, 11.08], [0.992, 3.598, 6.788], [3.998, 4.218, 10.0], [8.722, 7.001, 5.385], [9.781, 7.738, 11.214], [6.251, 1.048, 8.362], [8.091, 9.01, 7.668], [8.218, 3.541, 14.37], [3.432, 8.661, 8.24], [2.142, 1.01, 10.604], [1.701, 1.342, 13.456], [0.709, 1.144, 8.235], [8.066, 6.065, 12.461], [4.889, 4.062, 7.367], [9.119, 6.266, 11.274], [2.571, 5.163, 8.068], [4.986, 8.916, 5.839], [1.943, 7.312, 11.272], [1.621, 0.188, 9.269], [0.825, 9.018, 12.792], [0.806, 8.001, 5.347], [0.138, 6.085, 7.012], [6.625, 2.439, 6.217], [6.481, 9.917, 12.578], [7.644, 0.912, 10.726], [3.24, 2.859, 12.224], [8.731, 3.485, 10.248], [8.51, 6.029, 9.766], [3.526, 7.567, 11.139], [2.778, 10.134, 8.233], [0.727, 8.395, 11.266], [1.266, 2.675, 8.123], [3.678, 4.028, 8.434], [6.469, 0.862, 6.737], [4.486, 6.342, 11.503], [4.999, 10.05, 11.94], [6.338, 2.053, 12.584], [7.447, 4.266, 7.997], [7.717, 10.283, 6.681], [4.834, 8.659, 7.446], [3.55, 8.438, 5.153], [6.715, 0.169, 9.639], [1.484, 5.181, 6.842], [7.299, 7.582, 7.431], [0.499, 2.714, 11.708], [7.66, 9.441, 9.154], [8.657, 0.781, 13.215], [5.354, 0.035, 5.812], [3.921, 8.839, 12.091], [2.321, 7.546, 5.775], [3.724, 8.146, 14.621], [10.278, 1.091, 18.442], [3.669, 4.3, 22.796], [6.114, 7.794, 22.844], [7.811, 0.748, 19.193], [6.434, 6.042, 21.032], [7.551, 0.794, 21.312], [2.333, 4.522, 14.542], [3.713, 6.039, 20.835], [8.9, 8.684, 14.194], [9.808, 1.876, 15.476], [8.968, 9.542, 20.835], [7.552, 4.294, 21.318], [8.922, 7.795, 22.792], [3.668, 0.795, 22.787], [2.302, 7.792, 21.313], [6.109, 0.79, 22.837], [2.582, 2.608, 14.882], [5.516, 3.033, 17.112], [5.037, 0.138, 17.938], [6.589, 4.62, 17.464], [10.28, 8.008, 18.946], [8.916, 0.796, 22.788], [3.329, 6.488, 16.471], [1.288, 5.628, 15.719], [10.216, 6.042, 22.421], [0.594, 7.11, 14.658], [2.303, 4.294, 21.318], [4.967, 9.54, 22.415], [6.433, 2.544, 21.029], [1.188, 9.543, 21.034], [5.288, 1.267, 16.318], [2.517, 4.195, 19.222], [6.113, 4.289, 22.847], [6.955, 0.611, 15.53], [8.961, 2.548, 20.835], [4.965, 6.041, 22.423], [2.299, 0.794, 21.316], [3.712, 2.55, 20.837], [7.263, 7.673, 17.171], [7.554, 7.792, 21.317], [1.411, 2.553, 18.555], [1.184, 6.042, 21.026], [8.498, 9.238, 16.85], [3.411, 0.792, 15.605], [1.944, 2.878, 16.733], [8.754, 2.482, 18.758], [8.92, 4.3, 22.793], [3.716, 9.54, 20.831], [1.182, 2.543, 21.026], [2.37, 0.784, 19.142], [7.52, 8.196, 19.044], [10.333, 3.824, 18.824], [2.847, 7.807, 19.218], [9.175, 9.659, 18.753], [5.25, 5.8, 18.292], [10.215, 9.542, 22.422], [10.018, 6.057, 18.852], [0.864, 7.79, 22.843], [0.858, 0.794, 22.845], [4.964, 2.543, 22.422], [4.611, 2.688, 14.521], [0.863, 4.29, 22.843], [7.556, 4.102, 19.201], [3.672, 7.793, 22.786], [3.51, 9.743, 18.683], [10.214, 2.543, 22.42], [3.31, 5.958, 18.626], [8.487, 6.116, 17.619], [8.801, 0.054, 15.062], [6.438, 9.541, 21.024], [8.962, 6.044, 20.835], [6.732, 5.818, 15.788], [2.531, 9.947, 14.25], [9.155, 3.255, 15.527], [5.324, 8.092, 16.604], [1.206, 5.922, 17.726], [5.238, 4.173, 12.542], [0.492, 9.771, 15.129], [8.292, 3.243, 16.839], [3.883, 7.903, 16.102], [2.994, 8.941, 16.839], [10.195, 4.372, 15.643], [6.921, 5.062, 13.815]]}, "structure_after_r2SCAN": {"cell_angstrom": [10.5, 10.5, 28.0], "elements": "Si Si O O Si O O Si O Si Si Si O O O O Si Si O O O O Si O O O O O Si O Si O O O O O Si O Si O Si O O O O O O O O O Si O Si Si Si Si O Si O O O O O Si Si O O O O O O Si O O O O O O Hf O O O O O Hf O O Hf O Hf O O Hf O O O Hf Hf O Hf Hf O O Hf O O O O Hf Hf O Hf Hf Hf O O O O Hf O O O O O O O Hf O Hf Hf O O Hf O O O O Hf Hf Hf O Hf O O O Yb P O O O O O P O O Yb", "tags": "100111101110010111010010101001011010100111000111111010001110000100111010112212212112222221111121121222211212222121211112221111112122212121211122111111111111", "positions_angstrom": [[4.773, 2.481, 12.884], [10.06, 7.42, 6.251], [2.42, 7.739, 7.39], [3.787, 8.0, 9.632], [10.513, 8.625, 14.198], [0.64, 3.587, 9.305], [6.402, 4.78, 10.326], [6.4, 3.985, 6.798], [5.292, 10.32, 10.38], [1.908, 1.955, 11.932], [7.367, 0.837, 12.304], [7.18, 6.887, 5.945], [9.618, 8.591, 7.303], [4.239, 0.713, 12.826], [2.889, 2.609, 8.314], [0.886, 9.424, 10.005], [10.298, 3.747, 10.669], [7.777, 4.622, 9.529], [6.654, 5.325, 5.855], [10.331, 5.198, 11.384], [2.307, 5.9, 5.594], [6.117, 7.909, 5.214], [5.002, 4.876, 11.07], [0.992, 3.598, 6.788], [4.005, 4.231, 9.992], [8.722, 7.001, 5.385], [9.796, 7.755, 11.238], [6.251, 1.048, 8.362], [8.091, 9.01, 7.668], [8.163, 3.684, 14.375], [3.432, 8.661, 8.24], [2.13, 1.01, 10.611], [1.724, 1.392, 13.476], [0.709, 1.144, 8.235], [8.032, 6.117, 12.439], [4.889, 4.062, 7.367], [9.112, 6.296, 11.271], [2.571, 5.163, 8.068], [4.986, 8.916, 5.839], [1.953, 7.331, 11.297], [1.62, 0.19, 9.269], [0.85, 9.09, 12.788], [0.806, 8.001, 5.347], [0.138, 6.085, 7.012], [6.625, 2.439, 6.217], [6.502, 9.94, 12.59], [7.678, 0.902, 10.706], [3.263, 2.848, 12.179], [8.737, 3.498, 10.234], [8.513, 6.048, 9.759], [3.535, 7.581, 11.144], [2.778, 10.134, 8.233], [0.74, 8.42, 11.283], [1.266, 2.675, 8.123], [3.678, 4.028, 8.434], [6.469, 0.862, 6.737], [4.5, 6.354, 11.494], [5.01, 10.065, 11.968], [6.315, 2.064, 12.504], [7.447, 4.266, 7.997], [7.717, 10.283, 6.681], [4.834, 8.659, 7.446], [3.55, 8.438, 5.153], [6.714, 0.17, 9.642], [1.484, 5.181, 6.842], [7.299, 7.582, 7.431], [0.508, 2.737, 11.71], [7.635, 9.427, 9.15], [8.656, 0.855, 13.211], [5.354, 0.035, 5.812], [3.955, 8.839, 12.091], [2.321, 7.546, 5.775], [3.863, 8.254, 14.634], [10.274, 1.193, 18.39], [3.67, 4.389, 22.744], [6.115, 7.883, 22.792], [7.834, 0.84, 19.157], [6.435, 6.132, 20.98], [7.552, 0.884, 21.26], [2.407, 4.609, 14.555], [3.714, 6.128, 20.783], [8.928, 8.778, 14.196], [9.778, 1.994, 15.413], [8.969, 9.631, 20.783], [7.553, 4.383, 21.266], [8.923, 7.884, 22.74], [3.669, 0.884, 22.735], [2.304, 7.881, 21.261], [6.11, 0.879, 22.784], [2.579, 2.688, 14.884], [5.588, 3.146, 17.03], [5.01, 0.274, 17.916], [6.618, 4.74, 17.457], [10.273, 8.093, 18.922], [8.917, 0.886, 22.736], [3.328, 6.596, 16.456], [1.304, 5.698, 15.692], [10.217, 6.131, 22.369], [0.647, 7.218, 14.666], [2.304, 4.383, 21.266], [4.968, 9.629, 22.363], [6.434, 2.634, 20.977], [1.189, 9.632, 20.982], [5.302, 1.377, 16.294], [2.51, 4.289, 19.188], [6.114, 4.378, 22.795], [6.974, 0.713, 15.536], [8.962, 2.637, 20.783], [4.966, 6.13, 22.371], [2.3, 0.883, 21.264], [3.713, 2.639, 20.785], [7.285, 7.781, 17.156], [7.555, 7.881, 21.265], [1.412, 2.654, 18.538], [1.185, 6.131, 20.974], [8.515, 9.339, 16.831], [3.394, 0.92, 15.644], [1.918, 2.999, 16.714], [8.766, 2.58, 18.726], [8.921, 4.389, 22.741], [3.717, 9.629, 20.779], [1.184, 2.632, 20.974], [2.362, 0.873, 19.102], [7.529, 8.292, 19.018], [10.336, 3.917, 18.811], [2.851, 7.902, 19.165], [9.193, 9.764, 18.719], [5.22, 5.836, 18.27], [10.216, 9.631, 22.37], [10.029, 6.147, 18.831], [0.865, 7.879, 22.791], [0.86, 0.883, 22.793], [4.966, 2.632, 22.37], [4.618, 2.73, 14.505], [0.864, 4.379, 22.791], [7.551, 4.18, 19.17], [3.673, 7.882, 22.734], [3.499, 9.845, 18.637], [10.215, 2.632, 22.368], [3.297, 6.046, 18.6], [8.477, 6.208, 17.636], [8.812, 0.152, 15.052], [6.44, 9.63, 20.972], [8.963, 6.134, 20.783], [6.74, 5.987, 15.799], [2.571, 10.019, 14.331], [9.141, 3.376, 15.49], [5.307, 8.193, 16.73], [1.198, 6.002, 17.682], [5.23, 4.192, 12.533], [0.51, 9.876, 15.131], [8.329, 3.379, 16.824], [3.912, 7.998, 16.12], [2.979, 9.054, 16.771], [10.199, 4.479, 15.565], [6.849, 5.189, 13.823]]}, "run_times": ["melt and quench of 2 cells with the learned potential PET-MAD, 64 runs (156 atoms): 1,892 to 5,159 s each on 4 vCPUs (AMD EPYC, Intel Xeon).", "r²SCAN relaxation in VASP, 128 runs (156 atoms): 728 to 9,802 s each on 16 vCPUs (AMD EPYC, Intel Xeon).", "HSE06 single point in VASP, 4 runs (156 atoms): 1,035 to 1,265 s each on 16 vCPUs (AMD EPYC, Intel Xeon)."]}